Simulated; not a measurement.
{"formula": "FrMnAlF6", "space_group": "Imma", "property": "magnetic ground state among collinear orders", "method": {"name": "r²SCAN+U (U = 1.7 eV on Mn)", "program": "dft", "known_error": "On oxides and halides with a U in our tests, it told rightly whether a magnet has a net moment or is an antiferromagnet in 158 of 184, missed measured ordered moments by 0.3 μB on average, and gave an order to 10 of 11 that really have none."}, "notes": ["The moments are spins alone, and a site's is that within a sphere whose radius is about 0.4 of its atom's shortest bond.", "The values with spin–orbit coupling rest on a further run, with no atom moved and the spins started along c. All the others leave it out.", "Nearly all the compounds of Fr from which the hull is built are copies of like elements' compounds, so a missing competing phase is likelier than usual.", "In our tests on five chlorides and bromides, the gap in r²SCAN with a U was up to 1.5 eV too narrow. We have tested no fluoride, whose gap may be several eV too narrow."], "caution": "Some of these results are doubtful; see the notes after them.", "values": {"magnetic_order": "antiferromagnetic", "kind_of_order_is_decided_in_this_method": true, "net_moment_μB_per_formula_unit": 0.0, "site_moments_μB": {"Mn": [4.23, -4.23]}, "with_spin_orbit": {"sizes_of_spin_moments_μB": {"Mn": 4.23}}, "without_it_on_the_same_k_points": {"sizes_of_spin_moments_μB": {"Mn": 4.23}}, "list_of_orders": [{"order": "the ground state's order (spins opposed in all of the Mn–Mn pairs at 3.76 Å and all at 6.28 Å)", "energy_meV_per_magnetic_atom": -6.9}, {"order": "spins opposed in all of the Mn–Mn pairs at 3.76 Å and half at 6.28 Å", "energy_meV_per_magnetic_atom": -6.8}, {"order": "spins opposed in all of the Mn–Mn pairs at 3.76 Å and none at 6.28 Å", "energy_meV_per_magnetic_atom": -6.7}, {"order": "spins opposed in half of the Mn–Mn pairs at 3.76 Å and half at 6.28 Å", "energy_meV_per_magnetic_atom": -3.4}, {"order": "parallel spins", "energy_meV_per_magnetic_atom": 0}]}, "structure": {"cell": {"a": 7.165, "b": 7.511, "c": 10.328}, "sites": [["Fr", "4e", 0, 0.25, 0.6152], ["Mn", "4a", 0, 0, 0], ["Al", "4c", 0.25, 0.25, 0.25], ["F", "4e", 0, 0.25, 0.2865], ["F", "4e", 0, 0.25, 0.9139], ["F", "16j", 0.2175, 0.0806, 0.1293]], "relaxed_in": "r²SCAN+U (U = 1.7 eV on Mn)", "starting_structure": "a guess, made by putting other elements into another crystal's structure, with its cell estimated from like compounds, by learned potentials and a fit to DFT's volumes"}, "ground_state": {"method": "r²SCAN+U", "program": "dft", "energy_above_hull_meV_per_atom": 0}, "notes_on_the_results": {"notes": ["By their coarse meshes of k-points, the list's energies can be several meV off.", "Spins are opposed in all of the Mn–Mn pairs at 3.76 Å. The spins form alternating (011) layers, 3.0 Å apart.", "This is the lowest state found from seven collinear starts. The list's distances and energies, per Mn, are from rougher runs with fewer k-points, on the structure relaxed from parallel spins. With the full k-points, and relaxed only where that promised a gain, this state lies 6.8 meV per Mn below parallel spins. Relaxing this order promised next to no gain, so its structure is the one to which the parallel start relaxed. The list leaves out further states, from −0.1 up."]}}